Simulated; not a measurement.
{"formula": "Sr2V2O7", "space_group": "P-1", "property": "band gap under pressure", "method": {"name": "r²SCAN, from cells of slightly less and more volume with the shape and atoms relaxed, at 0 K", "program": "dft", "known_error": "In our tests of r²SCAN on nine mostly stiff crystals without moments, the gap's dE/d ln V was on average 1.0 eV from the measured one and its dE/dP 7 meV per GPa, though a soft crystal's error per GPa can be many times that."}, "notes": ["The remaining notes are on the crystal's structure and ground state.", "In our tests on thirteen oxides of pentavalent V, the gap in r²SCAN was from 13% narrower than the measured one to 30% wider, and more often wider."], "caution": "Some of these results are doubtful; see the notes after them.", "structure": {"cell": {"a": 7.051, "b": 7.098, "c": 12.981, "alpha": 99.21, "beta": 93.59, "gamma": 90.84}, "sites": [["Sr", "2i", 0.0751, 0.3419, 0.3444], ["Sr", "2i", 0.2469, 0.7335, 0.1536], ["Sr", "2i", 0.329, 0.2857, 0.6389], ["Sr", "2i", 0.3656, 0.874, 0.862], ["V", "2i", 0.1581, 0.8188, 0.4172], ["V", "2i", 0.1649, 0.196, 0.0891], ["V", "2i", 0.2205, 0.3987, 0.8909], ["V", "2i", 0.4453, 0.802, 0.6132], ["O", "2i", 0.0088, 0.3266, 0.5455], ["O", "2i", 0.0075, 0.8715, 0.8407], ["O", "2i", 0.0495, 0.9711, 0.3505], ["O", "2i", 0.0732, 0.2826, 0.9722], ["O", "2i", 0.0742, 0.4341, 0.7887], ["O", "2i", 0.3004, 0.6747, 0.3405], ["O", "2i", 0.3013, 0.3628, 0.1651], ["O", "2i", 0.3025, 0.6585, 0.6705], ["O", "2i", 0.3042, 0.9362, 0.5304], ["O", "2i", 0.3089, 0.0091, 0.0534], ["O", "2i", 0.3132, 0.6032, 0.9575], ["O", "2i", 0.3842, 0.3183, 0.4508], ["O", "2i", 0.3914, 0.2525, 0.8405], ["O", "2i", 0.4587, 0.034, 0.2901]], "relaxed_in": "r²SCAN", "starting_structure": "a calculated one from the Materials Project"}, "values": {"gap_slope_with_pressure_meV_per_GPa": 23.8, "gap_slope_with_log_volume_eV": -1.33, "least_direct_gap_slope_with_log_volume_eV": -0.97, "hydrostatic_bulk_modulus_GPa": 56.0}, "ground_state": {"method": "r²SCAN", "program": "dft", "energy_above_hull_meV_per_atom": 0, "band_gap_eV": 3.82, "magnetic_order": "none"}, "notes_on_the_results": {"notes": ["With 2% less and more volume (steps of 0.02 in ln V), and the shape and atoms relaxed, the pressure changes by +1.18 and −1.06 GPa, which is a bulk modulus of 56.0 GPa. Each 1% of volume changes a by 0.36%, b by 0.39% and c by 0.20%, and the angles too.", "The r²SCAN gap changes by +24 meV when squeezed and by −29 meV when stretched, so dE/d ln V is −1.33 eV and dE/dP is 23.8 meV per GPa.", "The least direct gap changes by +17 meV when squeezed and by −22 meV when stretched, so its dE/d ln V is −0.97 eV and its dE/dP is 17.4 meV per GPa.", "A slope of under 1 eV in the volume is within the method's error, so even its sign is unsure."]}, "run_times": {"this_property": ["r²SCAN relaxation in a fixed cell, 9 runs (44 atoms, 72 k-points): from 2.0 min (5 steps) to 8.1 min (8 steps) on 16 vCPUs, summing to 44 min.", "r²SCAN single point with band energies, 3 runs (44 atoms, bands at 39 k-points): from 23 s (18 k-points) to 27 s (16 k-points) on 16 vCPUs (AMD EPYC), summing to 74 s.", "Together these used 12 vCPU-hours."]}}